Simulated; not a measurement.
{"formula": "Ba3Pt4Sn4", "space_group": "Immm", "property": "Bader charges", "method": {"name": "r²SCAN, with Bader's analysis of the density", "program": "our DFT code", "known_error": "In our tests on over 100 crystals, our DFT code's and VASP's mean charges of an element differed by 0.01 e in the median, and by about 0.3 e at most, in perchlorates, where our DFT code's match a calculation with all the electrons."}, "notes": ["Sites are numbered by element in the order of the structure's list, and are given only where an element's atoms differ by 0.05 e or more.", "A Bader charge is not an oxidation state: in a salt it's usually smaller, and in an alloy it also counts how the atoms share the space.", "Our own script averages the atoms' charges, and gives any maximum of the density on a bond between two like atoms of a non-metal or metalloid to those atoms.", "Electrons between the atoms, as in an electride, count as an atom's unless the density has a maximum there.", "The values leave out spin–orbit coupling."], "structure": {"cell": {"a": 4.677, "b": 4.89, "c": 26.583}, "sites": [["Ba", "2a", 0, 0, 0], ["Ba", "4j", 0.5, 0, 0.1494], ["Pt", "4i", 0, 0, 0.2459], ["Pt", "4j", 0.5, 0, 0.3973], ["Sn", "4i", 0, 0, 0.4464], ["Sn", "4j", 0.5, 0, 0.2966]], "relaxed_in": "r²SCAN", "starting_structure": "a calculated one from the Alexandria database"}, "values": {"mean_charges_e": {"Ba": 1.33, "Pt": -1.15, "Sn": 0.16}, "charges_of_unlike_sites_e": {"Pt1": -1.03, "Pt2": -1.27, "Sn1": -0.28, "Sn2": 0.59}, "mean_basin_volumes_Å3": {"Ba": 27.2, "Pt": 29.5, "Sn": 26.1}}, "ground_state": {"method": "r²SCAN", "program": "our DFT code", "energy_above_hull_meV_per_atom": 81, "magnetic_order": "none"}, "run_times": {"this_property": ["Our DFT code, r²SCAN single point with Bader charges (11 atoms, 288 k-points): 60 s on 4 vCPUs (Intel Xeon)."]}}